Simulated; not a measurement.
{"formula": "Rb2KAgCl4", "space_group": "Cmcm", "property": "orbital make-up of the electronic states", "method": {"name": "r²SCAN+rVV10, with Löwdin's projections of the states", "program": "our DFT code", "known_error": "In our tests on 61 crystals, our DFT code and VASP agreed within 0.05 eV on a centre and 1 point on a share nine times in ten, but another choice of orbitals often changes a share by 10 to 60% of itself, and typically moves a centre by 0.1 eV, or by 0.3 for an early metal's d and 0.7 for a metal's p."}, "notes": ["Our DFT code projects the states on free atoms' orbitals, made orthogonal by Löwdin's method, and our own script averages over energy, so counts and shares are approximate.", "A shell's centre is the mean energy of the middle 80% of its filled states, over all its element's atoms, and its marks are the means around their 10% and 90% points. Its count includes its share of the bonds, so a formally empty shell has one too.", "Energies are from the valence-band top, and states are counted down to −12 eV, or −17 for Rb 4p, K 3p and Cl 3p. A shell may have gaps between its marks, so its centre is a mean and needn't be a level. Weight in a distant band can pull a mark far out, and the centre too.", "The shares of the highest filled and the lowest empty state are means over any states that are degenerate with them. Those within 0.3 eV can differ, since a flatter band nearby can outweigh that state.", "These states are calculated without spin–orbit coupling, which would split Rb 4p.", "The remaining notes are on the crystal's structure and ground state.", "r²SCAN+rVV10 puts Cu's and Ag's filled d levels too high, so such a compound's gap is typically 1 to 2 eV too narrow, and can close."], "caution": "Some of these results are doubtful; see the notes after them.", "values": {"filled_shells": {"Rb 4p": {"electrons_per_atom": 6.0, "centre_eV": -8.84, "lower_mark_eV": -9.0, "upper_mark_eV": -8.7}, "K 3p": {"electrons_per_atom": 6.0, "centre_eV": -12.12, "lower_mark_eV": -12.2, "upper_mark_eV": -12.1}, "Ag 4d": {"electrons_per_atom": 9.9, "centre_eV": -1.63, "lower_mark_eV": -3.0, "upper_mark_eV": -0.2}, "Cl 3p": {"electrons_per_atom": 5.7, "centre_eV": -1.41, "lower_mark_eV": -2.9, "upper_mark_eV": -0.4}}, "shares_within_0.3_eV_of_the_valence_band_top_percent": {"Cl 3p": 54, "Ag 4d": 44, "the rest": 2}, "shares_within_0.3_eV_of_the_conduction_band_bottom_percent": {"Cl 3p": 9, "the rest": 91}, "shares_of_the_highest_filled_state_percent": {"Cl 3p": 59, "Ag 4d": 39, "the rest": 2}, "shares_of_the_lowest_empty_state_percent": {"Cl 3p": 6, "the rest": 93}}, "structure": {"cell": {"a": 4.398, "b": 14.451, "c": 15.841}, "sites": [["Rb", "8f", 0, 0.3616, 0.056], ["K", "4c", 0, 0.1124, 0.25], ["Ag", "4c", 0, 0.8446, 0.25], ["Cl", "4a", 0, 0, 0], ["Cl", "4c", 0, 0.4431, 0.25], ["Cl", "8f", 0, 0.2822, 0.6347]], "relaxed_in": "r²SCAN+rVV10", "starting_structure": "a calculated one from the Alexandria database"}, "ground_state": {"method": "r²SCAN+rVV10", "program": "our DFT code", "energy_above_hull_meV_per_atom": 61, "magnetic_order": "none"}, "notes_on_the_results": {"notes": ["The highest energy at which Rb 4p holds most of the states is −8.67 eV, and the next band begins 5.25 eV above that. The highest energy at which K 3p holds most of the states is −12.07 eV, and the next band begins 3.00 eV above that.", "The rest of the states lies in shells that aren't named, such as most elements' outer s, or in no orbital, as between the atoms. At the conduction-band bottom it is so large that the named shells are a poor description. Most metals' empty p shells aren't projected on, so their neighbours' counts and shares take in part of that weight."]}, "run_times": {"this_property": ["Our DFT code, r²SCAN+rVV10 single point with density of states (16 atoms, 108 k-points, 676-point k-mesh for the density of states): 71 s on 16 vCPUs (Intel Xeon)."]}}